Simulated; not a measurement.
{"formula": "KNa2CuO2", "space_group": "I4mm", "property": "surface energy and band edges", "of": {"face": "(1 0 0)", "termination": "KNa2CuO2, with KNa2CuO2 at 2.18 Å beneath it as cut"}, "method": {"name": "r²SCAN on a slab, with HSE06 for the band edges that are marked so", "program": "dft", "known_error": "In our tests on ten faces, ionisation energies were on average 0.4 eV off in HSE06 and 0.8 in r²SCAN, and up to 1.1 and 1.7 too low (MgO), and seven faces' affinities 0.3 and 0.4 eV off on average, and up to 0.9 and 1.2; the surface energy is untested."}, "notes": ["The band edges are the crystal's own, and leave out the face's states in the gap.", "The slab is bare and stoichiometric. A learned potential (PET-OMat) chose its cut and starting positions, from which r²SCAN relaxed it, with its middle held. A reconstruction may have been missed.", "The remaining notes are on the crystal's structure and ground state.", "A real form can lie above another if it is made at high pressure or temperature. DFT can also misrank two forms, as r²SCAN puts rutile above anatase, and hcp Co above bcc.", "r²SCAN binds monovalent Cu in oxides too weakly against divalent Cu and the metal, by about 0.1 eV for each Cu atom in our test against measurement. So it makes Cu₂O unstable against CuO and Cu, though the real one is stable.", "r²SCAN puts Cu's and Ag's filled d levels too high, so such a compound's gap is typically 0.8 to 1.5 eV too narrow, and can close."], "caution": "Some of these results are doubtful; see the notes after them.", "structure": {"cell": {"a": 4.355, "c": 10.601}, "sites": [["K", "2a", 0, 0, 0], ["Na", "4b", 0, 0.5, 0.2035], ["Cu", "2a", 0, 0, 0.4288], ["O", "2a", 0, 0, 0.2606], ["O", "2a", 0, 0, 0.5978]], "relaxed_in": "r²SCAN", "starting_structure": "a calculated one from the Materials Project", "slab": {"atoms": 48, "thickness_A": 17.4, "surface_cell": {"a": 4.36, "b": 10.6, "gamma": 90.0}}}, "values": {"surface_energy_J_per_m2": 0.49, "ionisation_energy_eV": 3.01, "electron_affinity_eV": 1.0, "ionisation_energy_hse06_eV": 3.9, "electron_affinity_hse06_eV": 0.61, "gap_at_face_eV": 1.25, "filled_surface_states_above_valence_top_eV": 0.15, "empty_surface_states_below_conduction_bottom_eV": 0.62, "tensile_surface_stress_averaged_over_directions_N_per_m": 0.2, "outer_atoms_move_out_from_slab_middle_A": {"Na": -0.02, "O": {"least": -0.43, "greatest": 0.11}, "Cu": -0.08, "K": -0.07}}, "ground_state": {"method": "r²SCAN", "program": "dft", "energy_above_hull_meV_per_atom": 7, "magnetic_order": "none"}, "notes_on_the_results": {"notes": ["Those differ slightly, which adds to the error of any difference between the runs, and can by itself fail a check.", "The cut breaks 8.7 K–O (3.25 Å) and 8.7 Na–O (2.26 to 2.45 Å) bonds per nm², for the two new faces together.", "The remaining notes are on the crystal's structure and ground state.", "The crystal lies 7 meV per atom above another structure of this formula, one from Alexandria in space group Pnnm."]}, "run_times": {"this_property": ["The learned potential PET-OMat, first guess at the structure, which DFT may not use (6 atoms): 7 s on 4 vCPUs (Intel Xeon).", "The learned potential PET-OMat, screening and relaxations of candidate slabs, 4 runs (at most 128 atoms): from 35 s (1 face) to 4.3 min (12 faces) on 16 vCPUs (Intel Xeon), summing to 7.0 min.", "r²SCAN relaxation in a fixed cell, 4 runs (cell with vacuum, 5 steps): from 16 s (30 atoms, 8 k-points) to 2.5 min (84 atoms, 12 k-points) on 16 vCPUs (Intel Xeon), summing to 4.2 min.", "r²SCAN single point, 8 runs: from 5 s (6 atoms, 120 k-points) to 93 s (6 atoms, 2,873 k-points) on 4 vCPUs, summing to 3.8 min.", "r²SCAN single point, 10 runs: from 27 s (48 atoms, 10 k-points, cell with vacuum) to 3.6 min (84 atoms, 45 k-points, cell with vacuum) on 16 vCPUs (Intel Xeon), summing to 14 min.", "r²SCAN single point with band energies, 2 runs (cell with vacuum): 62 s (48 atoms, 10 k-points, bands at 21 k-points) and 2.6 min (84 atoms, 15 k-points, bands at 14 k-points) on 16 vCPUs (Intel Xeon).", "r²SCAN single point with band energies, 2 runs (6 atoms, bands at 1 k-point): 4 s (147 k-points) and 5 s (75 k-points) on 4 vCPUs.", "HSE06 single point with band energies (6 atoms, 147 k-points, bands at 1 k-point): 17 s on 16 vCPUs (Intel Xeon).", "HSE06 single point, 2 runs (6 k-points, cell with vacuum): 66 s (30 atoms) and 2.6 min (60 atoms) on 16 vCPUs (Intel Xeon).", "r²SCAN single point, 2 runs (72 atoms, cell with vacuum): 6.5 min (12 k-points) and 22 min (63 k-points) on 16 vCPUs (Intel Xeon).", "Together these used 17 vCPU-hours.", "These runs were for 5 cuts of its faces together."]}}